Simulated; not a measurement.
{"formula": "MgAu", "space_group": "Pm-3m", "property": "orbital make-up of the electronic states", "method": {"name": "r²SCAN, with Löwdin's projections of the states", "program": "our DFT code", "known_error": "In our tests on 61 crystals, our DFT code and VASP agreed within 0.05 eV on a centre and 1 point on a share nine times in ten, but another choice of orbitals often changes a share by 10 to 60% of itself, and typically moves a centre by 0.1 eV, or by 0.3 for an early metal's d and 0.7 for a metal's p."}, "notes": ["Our DFT code projects the states on free atoms' orbitals, made orthogonal by Löwdin's method, and our own script averages over energy, so counts and shares are approximate.", "A shell's centre is the mean energy of the middle 80% of its filled states, over all its element's atoms, and its marks are the means around their 10% and 90% points. Its count includes its share of the bonds, so a formally empty shell has one too.", "Energies are from the Fermi level, and states are counted down to −12 eV. A shell may have gaps between its marks, so its centre is a mean and needn't be a level. Weight in a distant band can pull a mark far out, and the centre too.", "Densities of states are of both spins, and are converged to about 5%, except beside narrow peaks and in dips. Those at the Fermi level are averaged over about 0.1 eV, so beside a steep edge they take in its tail.", "These states are calculated without spin–orbit coupling, which would split Au 5d."], "caution": "Some of these results are doubtful; see the notes after them.", "values": {"filled_shells": {"Au 5d": {"electrons_per_atom": 9.8, "centre_eV": -5.08, "lower_mark_eV": -6.1, "upper_mark_eV": -3.9}}, "states_at_the_fermi_level_per_eV_per_atom": 0.27, "mean_states_per_eV_per_atom_in_ranges_from_the_fermi_level": {"−1.5 to 0 eV": 0.27, "−0.3 to 0 eV": 0.27, "0 to 0.3 eV": 0.27, "0 to 1.5 eV": 0.26}, "shares_at_the_fermi_level_percent": {"Au 5d": 9, "the rest": 91}, "states_at_the_fermi_level_per_eV_per_atom_of_its_element": {"Au 5d": 0.046}}, "structure": {"cell": {"a": 3.272}, "sites": [["Mg", "1a", 0, 0, 0], ["Au", "1b", 0.5, 0.5, 0.5]], "relaxed_in": "r²SCAN", "starting_structure": "a calculated one from the Open Quantum Materials Database"}, "ground_state": {"method": "r²SCAN", "program": "our DFT code", "energy_above_hull_meV_per_atom": 0, "magnetic_order": "none"}, "notes_on_the_results": {"notes": ["Within 1.5 eV of the Fermi level the density of states, per eV and atom and averaged over about 0.1 eV, is highest (0.29) at −1.15 eV. Within 1.5 eV of the Fermi level it is lowest (0.25) at the lower end of that range.", "The rest of the states lies in shells that aren't named, such as most elements' outer s, or in no orbital, as between the atoms. At the Fermi level it is so large that the named shells are a poor description. Most metals' empty p shells aren't projected on, so their neighbours' counts and shares take in part of that weight.", "The remaining notes are on the crystal's structure and ground state.", "The crystal's relaxation began in space group P4/mmm with 2 atoms in the primitive cell, and ended within 0.03 Å of the higher symmetry of space group Pm-3m.", "Learned potentials relaxed some other structures of this formula and put them higher, and DFT didn't calculate them, so one may still be lower."]}, "run_times": {"this_property": ["Our DFT code, r²SCAN single point with density of states (2 atoms, 11×11×11 k-mesh, 20×20×20 k-mesh for the density of states): 16 s on 4 vCPUs (Intel Xeon)."]}}